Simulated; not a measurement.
{"formula": "GaS", "space_group": "R3m", "property": "electric field gradients and quadrupole couplings", "method": {"name": "r²SCAN+rVV10", "program": "dft", "known_error": "In our tests on 74 crystals, 83 quadrupole couplings of various elements lay typically 10% from the measured ones, and within 25% four times in five, though small ones can be far off."}, "notes": ["The gradients are for atoms at rest. Vzz is the tensor's principal value of largest size. A coupling is the size of eQVzz/h, for the isotope's tabulated quadrupole moment Q (Stone, IAEA, INDC(NDS)-0833, 2021). A site's number counts its element's sites in the structure's order.", "The remaining notes are on the crystal's structure and ground state.", "The gap in r²SCAN+rVV10 is typically 20 to 30% too narrow, by our tests."], "values": {"sites": {"Ga1": {"Vzz_1e21_V_per_m2": -8.45, "asymmetry": 0.0, "Vzz_axis": "along c (towards a neighbouring Ga)", "isotope": "69Ga", "quadrupole_coupling_size_MHz": 34.9, "highest_NQR_line_MHz": 17.5}, "Ga2": {"Vzz_1e21_V_per_m2": -8.45, "asymmetry": 0.0, "Vzz_axis": "along c (towards a neighbouring Ga)", "isotope": "69Ga", "quadrupole_coupling_size_MHz": 34.9, "highest_NQR_line_MHz": 17.5}, "S1": {"Vzz_1e21_V_per_m2": -5.76, "asymmetry": 0.0, "isotope": "33S", "quadrupole_coupling_size_MHz": 9.66, "highest_NQR_line_MHz": 4.83}, "S2": {"Vzz_1e21_V_per_m2": -5.66, "asymmetry": 0.0, "isotope": "33S", "quadrupole_coupling_size_MHz": 9.5, "highest_NQR_line_MHz": 4.75}}}, "structure": {"cell": {"a": 3.58, "c": 23.282}, "sites": [["Ga", "3a", 0, 0, 0], ["Ga", "3a", 0, 0, 0.1047], ["S", "3a", 0, 0, 0.2874], ["S", "3a", 0, 0, 0.484]], "relaxed_in": "r²SCAN+rVV10", "starting_structure": "a calculated one from the Alexandria database"}, "ground_state": {"method": "r²SCAN+rVV10", "program": "dft", "energy_above_hull_meV_per_atom": 0, "magnetic_order": "none"}, "notes_on_the_results": {"notes": ["By Löwdin's projections, Ga1's p orbital along the axis of Vzz holds 0.74 electrons, and the two across it 0.51 each on average; Ga2's p orbital along the axis of Vzz holds 0.74 electrons, and the two across it 0.51 each on average. These counts move charge from anions to cations, so they compare only between sites with like neighbours, and to about 0.03 electron. In our tests such counts followed large changes of a gradient, but not always those of about 10%."]}, "run_times": {"this_property": ["r²SCAN+rVV10 single point with electric field gradients (4 atoms, 512 k-points): 9 s on 4 vCPUs (AMD EPYC).", "r²SCAN+rVV10 single point (4 atoms, 512 k-points): 9 s on 4 vCPUs (AMD EPYC).", "Together these used 72 vCPU-seconds."]}}